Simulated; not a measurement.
{"formula": "HfTiMoCu", "space_group": "F-43m", "property": "orbital make-up of the electronic states", "method": {"name": "r²SCAN, with Löwdin's projections of the states", "program": "our DFT code", "known_error": "In our tests on 61 crystals, our DFT code and VASP agreed within 0.05 eV on a centre and 1 point on a share nine times in ten, but another choice of orbitals often changes a share by 10 to 60% of itself, and typically moves a centre by 0.1 eV, or by 0.3 for an early metal's d and 0.7 for a metal's p."}, "notes": ["Our DFT code projects the states on free atoms' orbitals, made orthogonal by Löwdin's method, and our own script averages over energy, so counts and shares are approximate.", "A shell's centre is the mean energy of the middle 80% of its filled states, over all its element's atoms, and its marks are the means around their 10% and 90% points. Its count includes its share of the bonds, so a formally empty shell has one too.", "Energies are from the Fermi level, and states are counted down to −12 eV, or −17 for Hf 5d, Ti 3d and Mo 4d. A shell may have gaps between its marks, so its centre is a mean and needn't be a level. Weight in a distant band can pull a mark far out, and the centre too.", "Densities of states are of both spins, and are converged to about 5%, except beside narrow peaks and in dips. Those at the Fermi level are averaged over about 0.1 eV, so beside a steep edge they take in its tail.", "The rest of the states lies in shells that aren't named, such as most elements' outer s, or in no orbital, as between the atoms. Most metals' empty p shells aren't projected on, so their neighbours' counts and shares take in part of that weight.", "These states are calculated without spin–orbit coupling, which would split Hf 5d."], "values": {"filled_shells": {"Hf 5d": {"electrons_per_atom": 3.1, "centre_eV": -2.28, "lower_mark_eV": -4.3, "upper_mark_eV": -0.6}, "Ti 3d": {"electrons_per_atom": 2.8, "centre_eV": -1.69, "lower_mark_eV": -3.9, "upper_mark_eV": -0.4}, "Mo 4d": {"electrons_per_atom": 5.7, "centre_eV": -1.72, "lower_mark_eV": -3.9, "upper_mark_eV": -0.8}, "Cu 3d": {"electrons_per_atom": 9.6, "centre_eV": -3.63, "lower_mark_eV": -4.1, "upper_mark_eV": -2.4}}, "states_at_the_fermi_level_per_eV_per_atom": 0.73, "mean_states_per_eV_per_atom_in_ranges_from_the_fermi_level": {"−1.5 to 0 eV": 1.22, "−0.3 to 0 eV": 0.51, "0 to 0.3 eV": 0.95, "0 to 1.5 eV": 0.74}, "shares_at_the_fermi_level_percent": {"Ti 3d": 34, "Hf 5d": 24, "Mo 4d": 17, "Cu 3d": 6, "the rest": 20}, "states_at_the_fermi_level_per_eV_per_atom_of_its_element": {"Hf 5d": 0.7, "Ti 3d": 0.99, "Mo 4d": 0.48, "Cu 3d": 0.17}}, "structure": {"cell": {"a": 6.372}, "sites": [["Hf", "4a", 0, 0, 0], ["Ti", "4b", 0.5, 0.5, 0.5], ["Mo", "4c", 0.25, 0.25, 0.25], ["Cu", "4d", 0.75, 0.75, 0.75]], "relaxed_in": "r²SCAN", "starting_structure": "a calculated one from the Alexandria database"}, "ground_state": {"method": "r²SCAN", "program": "our DFT code", "energy_above_hull_meV_per_atom": 71, "magnetic_order": "none"}, "notes_on_the_results": {"notes": ["Within 1.5 eV of the Fermi level the density of states, per eV and atom and averaged over about 0.1 eV, is highest (2.87) at −1.30 eV. It stays above half of that from −1.58 to −1.07 eV, which reaches beyond those 1.5 eV. Within 1.5 eV of the Fermi level it is lowest (0.16) at +1.00 eV."]}, "run_times": {"this_property": ["Our DFT code, r²SCAN single point with density of states (4 atoms, 10×10×10 k-mesh, 18×18×18 k-mesh for the density of states): 35 s on 4 vCPUs (Intel Xeon)."]}}